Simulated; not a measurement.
{"material": "amorphous SiO₂/largely crystalline HfO₂ with an oxide layer of 75% Zr and 25% Nd", "family": "dipole layers between amorphous silica and largely crystalline hafnia", "design": {"dopant": "Zr", "codopant": "Nd", "share": 25}, "added_cations_1e14_per_cm2": {"Nd": 1.81, "Zr": 5.44}, "method": "Learned potentials made this structure. NEP89 quenched the two films, and PET-MAD relaxed them, and then, with every mass set to 25 u, melted the middle of the stack at 5000 K, held it at 3200 K for 4.5 ps, cooled it to 1400 K in 9 ps and then to 100 K, and relaxed it. r²SCAN in our DFT code at 500 eV (PAW, Γ point, dipole correction) then relaxed it for up to 12 steps, towards 0.12 eV/Å. Atoms tagged 0 stayed where the potentials put them, and those tagged 2 moved as one body. The undoped stacks' and crystalline oxides' values were calculated beforehand in our DFT code, with the same PAW files. A threshold shift is the vacuum step of a blank, which is the same stack with a layer of HfO₂, less this stack's. The learned potential is poor for open 4f shells, so it melted La in place of Nd, and only the DFT relaxation tells the two apart. There Nd is trivalent, with its 4f electrons held in the core, so their levels are left out of the gap.", "check_against_measurements": "This method missed its check: for six elements, differences between mean shifts were 0.32 V off, where 0.25 was allowed and predicting no change gives 0.44. That supports a large change's direction, and not its size. The other quantities are unchecked. No measured shift was compared for Nd. No measured shift was compared for Zr.", "limits": "There is no silicon channel, gate metal or fixed charge, and the layer was put at the interface by hand. The potentials have no explicit long-range electrostatics. PET-MAD's energies favour large dipoles more than r²SCAN's do, so it probably exaggerates differences between layers. The slab's free faces can set its gap. The melt's height is fixed by an assumed volume for each oxide, which the added thickness mostly repeats.", "note": "This is one small glass. Its step scatters from glass to glass by 0.6 to 1.2 V, depending on the layer, so only the mean of many is a prediction. A state's shares are as our DFT code divides it among the atoms, and another division would give other shares.", "caution": "Some of these results are doubtful; see the notes after them.", "zero_of_the_shifts": "The blank only adds HfO₂ to HfO₂, which should shift nothing, yet its vacuum step lies 0.26 ± 0.05 V from that of the stack with no layer, for an unknown cause. So the zero of these shifts is unsure by about that much, and those from the blank were mostly more negative than the measured ones. This layer's mean shift is negative from the blank and positive from the stack with no layer, so the calculation doesn't show which way it moves a threshold.", "threshold_shift_of_all_cells_V": {"mean": -0.208, "standard_error": 0.073, "cells": 128, "mean_from_the_stack_with_no_layer": 0.056}, "r2SCAN": {"vacuum_step_hafnia_less_silica_eV": -0.202, "slab_gap_eV": 4.156, "highest_filled_state_shares": {"Si": 0.0, "O": 0.95, "Hf": 0.05, "Zr": 0.0, "Nd": 0.0}, "lowest_empty_state_shares": {"Si": 0.0, "O": 0.42, "Hf": 0.55, "Zr": 0.03, "Nd": 0.0}, "threshold_shift_V": -0.194, "largest_force_left_eV_per_angstrom": 0.081, "dopants": {"Nd": {"effective_coordination_number": 5.89, "oxygen_bond_angstrom": 2.426, "share_of_its_oxygens_on_Si": 0.5, "share_of_its_oxygens_on_Hf": 0.5}, "Zr": {"effective_coordination_number": 5.02, "oxygen_bond_angstrom": 2.057, "share_of_its_oxygens_on_Si": 0.58, "share_of_its_oxygens_on_Hf": 0.5}}, "Si_O_Si_bridges": 38, "oxygens_on_one_Si": 20, "O_O_bonds": 0}, "structure_from_the_learned_potentials": {"cell_angstrom": [10.5, 10.5, 30.0], "elements": "Si O O Si Si Si Si O O Si Si O Si O O O O O O Si O O Si O O O O Si O Si O Si O O O O O O Si O O O Si O Si O Si Si O Si O Si Si O O Si O O O O O O O Si O Si O O O O O O O O O O Hf O O O O O O Hf Hf O Hf Hf Hf Hf O Hf O O Hf Hf Hf O O O O O O Hf Hf O O O O O O O Hf O O Hf O O O O O Hf O Hf O O O O O O O Hf O Hf O Hf Hf O O O Hf O Hf Hf O O O Zr Zr O O Nd O Zr Zr O O O O Nd O O O Zr Zr O O", "tags": "11100111110010101000110110011010100010101011100001110010100110110111010111121121121111111211121121112122112111212211122121112212122112112111221111111111111111111111111", "positions_angstrom": [[1.206, 0.512, 11.763], [4.332, 4.394, 10.882], [3.079, 5.647, 13.076], [3.596, 3.694, 6.508], [5.059, 10.08, 8.328], [6.401, 4.114, 14.929], [3.291, 4.363, 12.149], [8.885, 0.744, 14.285], [2.126, 10.227, 10.707], [5.886, 6.634, 13.546], [6.963, 6.134, 8.095], [6.933, 4.547, 8.386], [7.984, 9.92, 14.462], [4.485, 0.013, 5.118], [7.462, 4.932, 15.895], [4.47, 0.942, 7.632], [2.07, 1.006, 13.061], [0.477, 1.61, 7.775], [4.698, 9.013, 7.18], [1.615, 8.083, 6.967], [9.848, 4.344, 12.061], [9.951, 5.632, 9.341], [4.222, 6.594, 6.461], [8.145, 3.887, 10.44], [8.448, 6.373, 11.346], [10.227, 4.294, 7.117], [6.672, 10.283, 8.495], [3.34, 9.175, 10.827], [3.068, 1.7, 15.426], [5.058, 1.201, 6.115], [5.328, 3.377, 15.849], [3.952, 9.093, 5.716], [9.841, 10.432, 9.53], [4.401, 7.62, 5.18], [2.312, 8.982, 5.758], [0.42, 6.954, 6.895], [2.744, 7.688, 10.998], [8.428, 6.353, 7.393], [4.36, 3.311, 9.599], [5.656, 6.439, 7.203], [8.83, 8.764, 15.248], [4.059, 3.789, 8.056], [3.337, 1.687, 13.791], [3.183, 2.272, 10.063], [7.241, 3.273, 9.273], [4.502, 2.638, 5.664], [7.608, 0.792, 7.596], [0.862, 3.185, 7.592], [8.03, 2.126, 8.467], [7.168, 7.257, 10.921], [4.228, 5.813, 17.073], [1.722, 2.957, 10.356], [9.959, 5.845, 7.634], [2.048, 3.235, 6.492], [7.575, 8.774, 10.778], [10.395, 0.1, 8.029], [6.65, 6.886, 9.454], [1.39, 3.783, 9.019], [3.802, 5.15, 5.86], [4.435, 9.57, 9.718], [4.752, 1.027, 13.527], [8.996, 0.065, 7.167], [3.473, 3.244, 13.356], [3.624, 0.577, 16.556], [0.916, 9.347, 7.768], [9.222, 5.088, 10.741], [5.818, 2.631, 9.718], [5.941, 6.921, 11.956], [6.688, 1.162, 6.28], [1.862, 4.069, 11.498], [2.917, 7.122, 7.376], [2.53, 0.597, 17.762], [3.877, 7.926, 21.309], [1.656, 3.807, 20.264], [0.716, 10.111, 15.77], [6.997, 0.459, 24.882], [6.677, 9.701, 17.358], [0.744, 6.411, 19.841], [8.927, 6.235, 23.242], [8.927, 5.686, 20.56], [0.105, 1.302, 17.962], [10.191, 4.195, 22.501], [2.688, 8.316, 18.156], [8.671, 1.266, 19.032], [8.269, 4.282, 19.432], [3.863, 5.698, 20.045], [2.514, 7.274, 19.824], [5.631, 6.68, 20.174], [0.463, 2.578, 21.562], [5.525, 6.035, 23.752], [9.406, 7.944, 21.088], [5.839, 2.517, 21.913], [7.12, 2.638, 20.053], [3.838, 9.627, 23.71], [5.57, 9.81, 20.309], [0.04, 6.125, 21.885], [7.864, 7.813, 22.536], [4.012, 0.291, 20.873], [6.867, 0.214, 19.156], [5.242, 8.419, 18.857], [6.91, 5.037, 24.726], [10.411, 10.222, 12.249], [0.63, 7.736, 23.006], [5.757, 10.078, 23.692], [1.624, 2.628, 18.643], [6.728, 8.372, 20.958], [7.671, 2.902, 22.792], [6.422, 6.203, 21.966], [6.015, 7.992, 16.378], [1.416, 8.899, 20.403], [2.249, 2.698, 22.627], [9.698, 2.812, 19.988], [3.002, 0.77, 22.454], [6.323, 8.106, 23.862], [0.706, 1.863, 10.969], [9.476, 7.331, 19.1], [4.463, 2.974, 20.532], [6.643, 0.491, 22.075], [4.883, 4.322, 22.729], [4.674, 7.624, 14.123], [3.771, 6.767, 24.254], [3.202, 4.271, 21.541], [3.268, 3.187, 17.769], [9.583, 4.369, 16.443], [8.806, 9.493, 23.153], [10.15, 1.027, 22.597], [0.955, 8.101, 13.577], [9.162, 2.622, 24.831], [8.483, 3.078, 17.68], [2.098, 5.861, 22.22], [4.718, 1.513, 23.278], [5.257, 9.695, 13.909], [5.063, 0.719, 17.317], [8.44, 1.151, 23.713], [0.837, 3.948, 17.24], [10.458, 9.561, 21.872], [8.564, 4.278, 23.927], [8.181, 1.546, 11.711], [1.48, 1.183, 20.28], [9.722, 10.282, 19.908], [2.721, 7.894, 23.01], [1.716, 9.825, 22.758], [1.086, 9.988, 18.75], [9.963, 1.053, 16.002], [7.32, 3.295, 13.891], [9.862, 6.308, 15.677], [9.986, 2.918, 15.009], [2.733, 7.578, 13.042], [8.753, 10.275, 11.142], [6.472, 5.226, 19.146], [3.851, 9.72, 15.624], [3.028, 4.457, 15.781], [2.342, 7.111, 15.548], [8.956, 2.772, 13.002], [7.858, 6.976, 16.144], [7.268, 6.999, 14.219], [7.158, 9.607, 13.108], [6.655, 10.28, 15.37], [8.4, 0.38, 17.143], [5.42, 3.124, 18.25], [7.944, 8.141, 17.975], [3.94, 9.306, 12.363], [5.492, 5.134, 14.009], [3.978, 7.679, 16.683], [0.492, 8.095, 15.497], [8.947, 5.692, 17.97], [0.121, 8.409, 17.829]]}, "structure_after_r2SCAN": {"cell_angstrom": [10.5, 10.5, 30.0], "elements": "Si O O Si Si Si Si O O Si Si O Si O O O O O O Si O O Si O O O O Si O Si O Si O O O O O O Si O O O Si O Si O Si Si O Si O Si Si O O Si O O O O O O O Si O Si O O O O O O O O O O Hf O O O O O O Hf Hf O Hf Hf Hf Hf O Hf O O Hf Hf Hf O O O O O O Hf Hf O O O O O O O Hf O O Hf O O O O O Hf O Hf O O O O O O O Hf O Hf O Hf Hf O O O Hf O Hf Hf O O O Zr Zr O O Nd O Zr Zr O O O O Nd O O O Zr Zr O O", "tags": "11100111110010101000110110011010100010101011100001110010100110110111010111121121121111111211121121112122112111212211122121112212122112112111221111111111111111111111111", "positions_angstrom": [[1.536, 0.772, 12.005], [4.593, 4.687, 10.742], [3.598, 5.928, 13.12], [3.596, 3.694, 6.508], [5.059, 10.08, 8.328], [7.18, 4.56, 14.993], [3.619, 4.72, 12.065], [9.543, 1.247, 14.354], [2.439, 10.514, 10.926], [6.483, 7.024, 13.631], [6.963, 6.134, 8.095], [6.933, 4.547, 8.386], [8.657, 10.413, 14.491], [4.485, 0.013, 5.118], [8.281, 5.403, 15.883], [4.47, 0.942, 7.632], [2.486, 1.286, 13.25], [0.477, 1.61, 7.775], [4.698, 9.013, 7.18], [1.615, 8.083, 6.967], [10.169, 4.582, 11.877], [10.104, 5.765, 9.278], [4.222, 6.594, 6.461], [8.323, 4.024, 10.345], [8.632, 6.544, 11.248], [10.227, 4.294, 7.117], [6.672, 10.283, 8.495], [3.598, 9.402, 11.01], [3.852, 2.214, 15.392], [5.058, 1.201, 6.115], [6.185, 3.78, 15.958], [3.952, 9.093, 5.716], [9.994, 10.529, 9.575], [4.401, 7.62, 5.18], [2.312, 8.982, 5.758], [0.42, 6.954, 6.895], [3.02, 7.934, 11.248], [8.428, 6.353, 7.393], [4.502, 3.464, 9.604], [5.656, 6.439, 7.203], [9.494, 9.266, 15.282], [4.059, 3.789, 8.056], [3.842, 2.034, 13.738], [3.315, 2.521, 10.205], [7.338, 3.314, 9.3], [4.502, 2.638, 5.664], [7.608, 0.792, 7.596], [0.862, 3.185, 7.592], [8.03, 2.126, 8.467], [7.368, 7.462, 10.848], [5.044, 6.319, 17.011], [1.873, 3.248, 10.46], [9.959, 5.845, 7.634], [2.048, 3.235, 6.492], [7.755, 8.99, 10.752], [10.395, 0.1, 8.029], [6.757, 6.974, 9.441], [1.39, 3.783, 9.019], [3.802, 5.15, 5.86], [4.528, 9.626, 9.743], [5.241, 1.367, 13.356], [8.996, 0.065, 7.167], [3.882, 3.553, 13.206], [4.461, 1.132, 16.545], [0.916, 9.347, 7.768], [9.372, 5.247, 10.649], [5.915, 2.698, 9.791], [6.269, 7.183, 12.04], [6.688, 1.162, 6.28], [2.156, 4.507, 11.431], [2.917, 7.122, 7.376], [3.353, 1.169, 17.719], [4.892, 8.666, 21.288], [2.655, 4.46, 20.218], [1.415, 10.7, 15.77], [8.01, 1.144, 24.857], [7.49, 10.242, 17.375], [1.726, 7.091, 19.824], [9.94, 6.921, 23.217], [9.878, 6.307, 20.527], [0.952, 1.879, 17.936], [11.204, 4.88, 22.476], [3.581, 8.881, 18.081], [9.554, 1.858, 19.034], [9.252, 4.884, 19.386], [4.879, 6.402, 20.057], [3.501, 7.946, 19.805], [6.679, 7.299, 20.107], [1.46, 3.261, 21.54], [6.538, 6.721, 23.727], [10.427, 8.581, 21.074], [6.847, 3.199, 21.899], [8.108, 3.23, 20.023], [4.851, 10.312, 23.685], [6.496, 10.398, 20.348], [1.047, 6.808, 21.864], [8.877, 8.499, 22.511], [5.016, 1.036, 20.836], [7.703, 0.845, 19.134], [6.164, 9.043, 18.875], [7.923, 5.722, 24.701], [10.705, 10.473, 12.365], [1.643, 8.422, 22.981], [6.77, 10.763, 23.667], [2.483, 3.244, 18.617], [7.795, 9.013, 20.882], [8.684, 3.587, 22.768], [7.415, 6.883, 21.929], [6.806, 8.525, 16.387], [2.412, 9.574, 20.368], [3.262, 3.384, 22.602], [10.69, 3.444, 19.934], [4.015, 1.456, 22.43], [7.336, 8.791, 23.837], [0.974, 2.182, 11.317], [10.368, 7.9, 19.095], [5.479, 3.676, 20.518], [7.656, 1.176, 22.05], [5.896, 5.008, 22.704], [5.327, 8.051, 14.262], [4.784, 7.452, 24.229], [4.21, 4.956, 21.512], [4.178, 3.705, 17.805], [10.464, 4.933, 16.341], [9.819, 10.178, 23.128], [11.163, 1.712, 22.572], [1.613, 8.702, 13.664], [10.175, 3.308, 24.806], [9.433, 3.63, 17.627], [3.111, 6.547, 22.195], [5.731, 2.198, 23.254], [5.878, 10.13, 13.896], [5.887, 1.27, 17.311], [9.452, 1.837, 23.688], [1.774, 4.465, 17.017], [11.473, 10.229, 21.868], [9.577, 4.964, 23.902], [8.588, 1.794, 11.746], [2.412, 1.84, 20.238], [10.64, 10.92, 19.923], [3.734, 8.58, 22.985], [2.729, 10.511, 22.733], [1.947, 10.599, 18.717], [10.708, 1.673, 16.018], [7.952, 3.736, 13.861], [10.594, 6.879, 15.617], [10.677, 3.458, 14.914], [3.318, 7.888, 13.27], [9.018, 10.447, 11.262], [7.418, 5.764, 19.088], [4.628, 10.264, 15.613], [3.961, 4.809, 15.768], [3.039, 7.63, 15.517], [9.513, 3.02, 12.957], [8.595, 7.467, 16.118], [7.904, 7.425, 14.189], [7.842, 10.012, 13.14], [7.313, 10.789, 15.346], [9.194, 0.93, 17.148], [6.346, 3.62, 18.303], [8.778, 8.62, 17.972], [4.433, 9.568, 12.439], [6.105, 5.554, 14.212], [4.762, 8.149, 16.59], [1.199, 8.684, 15.57], [9.94, 6.232, 17.946], [0.978, 9.008, 17.832]]}, "notes_on_the_results": {"known_limit": "Where our DFT code holds a lanthanide's 4f shell in the core, it uses pslibrary's PAW files with an added f projector. That projector was set by agreement with VASP, so a repeat in VASP isn't wholly independent. "}, "run_times": ["melt and quench of 2 cells with the learned potential PET-MAD, 64 runs (167 atoms): 2,151 to 5,577 s each on 4 vCPUs (AMD EPYC, Intel Xeon).", "r²SCAN relaxation in our DFT code, 128 runs (167 atoms): 138 to 775 s each on 16 vCPUs (AMD EPYC, Intel Xeon).", "HSE06 single point in our DFT code, 4 runs (167 atoms): 468 to 963 s each on 16 vCPUs (AMD EPYC, Intel Xeon)."]}